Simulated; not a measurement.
{"formula": "Ca2NbN3", "space_group": "C2/c", "property": "point defect", "of": {"defect": "N vacancy", "site": ["N", "8f", 0.1416, 0.4385, 0.0617]}, "method": {"name": "r²SCAN supercell at one k-point, searched from several starting structures in PBEsol, relaxed in VASP, given its energies by single points in our DFT code, corrected for its size, and set against HSE06's band edges", "program": "VASP 6.6.1 for the supercells' structures, with our DFT code for their energies, our DFT code for the band edges and the permittivity, and pydefect 0.10.1 for the correction", "known_error": "Seven anion vacancies' levels were 0.6 eV from measured ones on average; formation energies were 0.5 eV off for Schottky and Frenkel pairs, nearly all in halides, and a like calculation of neutral oxygen vacancies was 0.8 eV off. All those tests but the oxygen vacancies' had VASP's energies for the supercells, and not our DFT code's. The cells weren't relaxed again in our DFT code, which would usually change the energies only slightly. A capture's relaxation and emission peak are more sensitive to that."}, "notes": ["The remaining notes are on the crystal's structure and ground state.", "The gap in r²SCAN is typically 20 to 30% too narrow, by our tests."], "caution": "Some of these results are doubtful; see the notes after them.", "values": {"host_band_gap_eV": 2.05, "stable_charges": [3, 2, 1, 0], "further_charges_may_be_stable": true, "transition_levels": [{"charges": "+3/+2", "above_valence_band_eV": 0.54, "below_conduction_band_eV": 1.51}, {"charges": "+2/+1", "above_valence_band_eV": 1.27, "below_conduction_band_eV": 0.78}, {"charges": "+1/0", "above_valence_band_eV": null, "below_conduction_band_eV": null}], "formation_energy_with_fermi_level_at_valence_band_top_eV": {"+3": -2.89, "+2": -2.35, "+1": -1.08, "0": null}, "formation_energy_with_fermi_level_in_mid_gap_eV": -0.3, "growth_for_these_energies": {"favours_the_defect": "most", "chemical_potentials_from_elements_at_0_K_eV": {"N": -2.63}, "in_equilibrium_with": ["solid Nb₂N from the Materials Project", "solid Ca₄NbN₄ (structure by analogy)"]}, "opposite_growth": {"chemical_potentials_from_elements_at_0_K_eV": {"N": -1.03}, "in_equilibrium_with": ["N₂ gas at 1000 K and 1 bar"], "adds_to_formation_energy_eV": 1.6}, "unpaired_electrons": {"+3": 0, "+2": 1, "+1": 0}, "capture_of_a_carrier": {"charge_before": 1, "captures": "hole", "zero_phonon_line_eV": 1.27, "relaxation_energy_eV": 0.56, "mean_phonon_energy_meV": 54, "huang_rhys_factor": 10.3, "classical_barrier_to_nonradiative_capture_eV": 0.23, "emission_peak_if_radiative_eV": 0.71, "emission_width_at_300_K_eV": 0.46}}, "structure": {"cell": {"a": 10.343, "b": 6.724, "c": 5.949, "beta": 116.94}, "sites": [["Ca", "8f", 0.1672, 0.0837, 0.0798], ["Nb", "4e", 0, 0.4195, 0.25], ["N", "4e", 0, 0.1332, 0.25], ["N", "8f", 0.1416, 0.4385, 0.0617]], "relaxed_in": "r²SCAN", "starting_structure": "a guess, made by putting other elements into another crystal's structure, and relaxing or resizing it with learned potentials"}, "ground_state": {"method": "r²SCAN", "program": "our DFT code", "energy_above_hull_meV_per_atom": 17, "magnetic_order": "none"}, "notes_on_the_results": {"notes": ["Charges from +3 to +1 were calculated, in a supercell of 72 atoms whose images lie 10.3 Å apart. There, at one mean-value k-point, away from Γ, VASP relaxed seven defect structures with PBEsol, and then, with r²SCAN, the best at each charge that the defect held. A relaxation stops, often at its first step in the second functional, once it is predicted to gain under 4 meV more in the first or 8 meV in the second, and that gain is counted. One that runs out of steps may have up to 50 meV left. The size correction (after Kumagai and Oba) uses a static permittivity taken as 12 to over 200 by axis. In our DFT code's perturbation theory with r²SCAN a polar vibration is too near zero in frequency to fix the permittivity, and that vibration is taken as real and very soft. Of two sites it is on the one that is lowest at a charge of +3, by 0.72 eV in PBEsol. Its other charges were started only there, and on another site its levels may differ.", "Aligned by the mean electrostatic potential, HSE06's valence-band top lies 0.40 eV below r²SCAN's, and its conduction-band bottom 0.29 eV above r²SCAN's, whose gap is 1.36 eV with the supercell's settings. Unless it is said below, a deep level stays put while those edges move, so its depth changes by that edge's shift.", "The formation energies and levels are from single points in our DFT code with r²SCAN, at the same k-point, on the structures that VASP relaxed: the perfect cell's and the defect's at charges of +3, +2 and +1. The elements' energies are our DFT code's too, as the chemical potentials are. The structures, the spins, the orbitals that decide which states count, the band masses and the relaxation that follows a capture are VASP's. So are r²SCAN's own gap and band edges above.", "The level (+1/0) isn't settled: at a charge of 0, its electron might trap itself in so polar a crystal, and no distortion that would trap it was calculated. It isn't known whether the defect can turn negative.", "At a charge of +3, its 2 nearest Nb (at first 2.01 to 2.21 Å away) move about 0.25 Å outwards, and its 2 nearest Ca (at first 2.36 to 2.40 Å away) move about 0.15 Å outwards. At a charge of +2, with one unpaired electron and 45% of the atoms' spin on one Nb, its 2 nearest Nb (at first 2.01 to 2.21 Å away) move about 0.2 Å outwards, and its 2 nearest Ca (at first 2.36 to 2.40 Å away) move about 0.05 Å outwards. At a charge of +1, its 2 nearest Nb (at first 2.01 to 2.21 Å away) move about 0.1 Å outwards, and its 2 nearest Ca (at first 2.36 to 2.40 Å away) move by under 0.05 Å on average.", "At a charge of +1 the defect can capture a hole from the valence-band top, which frees 1.27 eV. The atoms then move, by 2.2 amu^½ Å in mass-weighted distance, and give 0.56 eV to phonons, so the emission peaks at 0.71 eV. Of that relaxation, 0.24 eV is the correction for the cell's size, mostly for the ions' polarisation beyond it. The motion and its forces are only those within the cell. By the forces that set off that motion, the phonons' mean energy is 54 meV, and so the Huang–Rhys factor is 10. That makes the band 0.41 eV wide at half its height in the cold, and 0.46 eV at 300 K. The two states' parabolas cross 0.23 eV up, which is the classical barrier to capture without light. Any error in HSE06's gap passes into these energies. Stiff modes rule the phonons' mean energy, so the Huang–Rhys factor is a lower bound. In our tests in GaN, this method's emission peaks were 0.15 to 0.9 eV too low.", "These further numbers aren't settled. With a calculated band mass of 0.54 free-electron masses, a hydrogen-like model would bind the electron at a charge of 0 by under 0.01 eV.", "These numbers aren't settled, and are only for information. With the Fermi level at the valence-band top, the formation energy came out at 0.96 eV or less at a charge of 0. A bound isn't a run's energy, but that of the next charge with a weakly bound carrier added.", "N₂ is taken as no richer than at 1000 K and 1 bar, and all else is at 0 K. With the Fermi level less than 1.17 eV above the valence-band top its energy is below zero, so it would form until it had pushed the Fermi level back.", "The remaining notes are on the crystal's structure and ground state.", "The crystal lies 17 meV per atom above another structure of this formula, one from our own calculations in space group Cc."]}, "run_times": {"this_property": ["Our DFT code, r²SCAN single point (12 atoms, 48 k-points): 7 s on 4 vCPUs (Intel Xeon).", "Our DFT code, HSE06 single point with band energies (12 atoms, 80 k-points, bands at 1 k-point): 48 s on 16 vCPUs (Intel Xeon).", "Our DFT code, r²SCAN single point with band energies (12 atoms, 105 k-points, bands at 4 k-points): 13 s on 4 vCPUs (Intel Xeon).", "Our DFT code, r²SCAN DFPT Γ-point phonons, permittivity and Born charges with their ground state (12 atoms, 80 k-points, further k-points of its own for the field's response): 27 s on 16 vCPUs (AMD EPYC).", "Our DFT code, r²SCAN DFPT Γ-point phonons with their ground state (12 atoms, 7×7×7 k-mesh): 53 s on 16 vCPUs (AMD EPYC).", "pydefect, finite-size charge corrections, 12 runs: 3 to 6 s each on 4 vCPUs (AMD EPYC), summing to 43 s.", "Our DFT code, r²SCAN single point, 4 runs (1 k-point): from 30 s (71 atoms, charged cell) to 59 s (71 atoms, spin-polarised, charged cell) on 4 vCPUs (Intel Xeon), summing to 2.6 min.", "Its runs, timed or not, include those on the perfect crystal, and any on an element, but not those behind its hull of competing phases."]}}